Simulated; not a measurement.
{"formula": "Fe2TiO5", "space_group": "C2/c", "property": "dielectric response", "method": {"name": "r²SCAN+U (U = 2.5 eV on Fe and 1.4 eV on Ti) finite displacements for the vibrations and the Born charges, by forces and Berry phases, and HSE06 perturbation theory for the electronic permittivity, at 0 K, in its magnetic order", "program": "dft", "known_error": "In our tests of this method on magnetic insulators in which HSE06 gave a value, most of them with a U, the electronic permittivity was typically 5% from the measured one (12 crystals, whose mean errors reached 10%), and the static one typically 7% (15, many measured at room temperature, whose mean errors reached 21%)."}, "notes": ["Perturbation theory here doesn't take r²SCAN with spin, so the electronic permittivity is HSE06's, on the same structure.", "The indices and the reflectance, at normal incidence, hold well below the gap and above the vibrations, and the polarisability is by Clausius and Mossotti's relation. A single permittivity is a mean over directions, and the single index and the reflectance follow from the mean electronic permittivity. The principal indices are listed lowest first, and the birefringence is their spread.", "Tensors have x along a and y in the plane of a and b, and a Born tensor is that of the atom at its site's listed position, with a row for each direction of the field. An element's sites are numbered in the structure's order.", "The listed frequencies are harmonic, at Γ and transverse, with each degenerate set given once. Stability away from Γ wasn't calculated.", "The remaining notes are on the crystal's structure and ground state.", "A real form can lie above another if it is made at high pressure or temperature. DFT can also misrank two forms, as r²SCAN puts rutile above anatase, and hcp Co above bcc.", "In our tests on oxides, the gap in r²SCAN with a U missed measured ones by 0.5 eV on average, and was about as often too wide as too narrow.", "r²SCAN+U can choose the wrong magnetic order, or give one to a crystal that really has none."], "values": {"static_permittivity": 47.5, "electronic_permittivity": 5.81, "ionic_permittivity": 41.7, "refractive_index": 2.41, "principal_refractive_indices": [2.342, 2.417, 2.471], "birefringence": 0.129, "reflectance_below_the_gap": 0.171, "electronic_polarisability_Å3_per_formula_unit": 12.3, "static_permittivity_tensor": [[28.4, 0, -9.9], [0, 48.3, 0], [-9.9, 0, 65.9]], "electronic_permittivity_tensor": [[5.72, 0, 0.17], [0, 6.11, 0], [0.17, 0, 5.61]], "born_charges_e": [{"site": "Fe", "mean": 3.85, "tensor": [[3.91, 0.39, 0.17], [0.16, 4.02, -0.14], [0.05, 0.07, 3.62]]}, {"site": "Ti", "mean": 6.18, "tensor": [[5.54, 0.57, 0.14], [-0.02, 6.77, -0.21], [0.52, 0.13, 6.22]]}, {"site": "O1", "mean": -2.99, "tensor": [[-2.22, 0, 1.12], [0, -3.01, 0], [1.04, 0, -3.73]]}, {"site": "O2", "mean": -2.76, "tensor": [[-2.24, -0.85, 0.37], [-0.75, -3.23, 0.19], [0.38, 0.42, -2.81]]}, {"site": "O3", "mean": -2.69, "tensor": [[-3.33, 0.16, -1.17], [0.26, -2.67, -0.37], [-1.2, -0.48, -2.06]]}], "infrared_active_frequencies_cm-1": [95, 144, 174, 187, 211, 211, 241, 246, 287, 313, 333, 340, 372, 382, 383, 413, 415, 437, 474, 478, 545, 577, 653, 663], "permittivity_that_each_adds": [12.8, 4.38, 1.93, 0.0, 3.26, 2.03, 4.29, 3.56, 0.03, 1.51, 0.37, 1.22, 1.8, 0.94, 0.96, 1.68, 0.07, 0.03, 0.23, 0.01, 0.18, 0.2, 0.01, 0.21], "other_optical_frequencies_cm-1": [153, 157, 196, 200, 272, 278, 298, 313, 356, 365, 399, 418, 440, 455, 502, 534, 534, 580, 615, 684, 745], "highest_polar_longitudinal_frequency_cm-1": 793}, "measured": ["Measured on Fe2TiO5 (pseudobrookite, Cmcm): refractive index 2.39 (at 589 nm)."], "structure": {"cell": {"a": 10.143, "b": 5.028, "c": 7.053, "beta": 111.07}, "sites": [["Fe", "8f", 0.1353, 0.4954, 0.2282], ["Ti", "4a", 0, 0, 0], ["O", "4e", 0, 0.8135, 0.25], ["O", "8f", 0.0823, 0.3333, 0.4505], ["O", "8f", 0.1849, 0.1523, 0.1503]], "relaxed_in": "r²SCAN+U (U = 2.5 eV on Fe and 1.4 eV on Ti)", "starting_structure": "a calculated one from the Materials Project"}, "ground_state": {"method": "r²SCAN+U", "program": "dft", "energy_above_hull_meV_per_atom": 32, "magnetic_order": "antiferromagnetic"}, "notes_on_the_results": {"notes": ["Of the 41.7 that the ions add to the mean permittivity, 12.8 comes from the vibration at 95 cm⁻¹ (kinetic energy 78% Ti and 16% Fe), 4.38 from that at 144 cm⁻¹ (53% Ti, 26% O and 21% Fe) and 4.29 from that at 241 cm⁻¹ (69% O and 29% Fe). The polar vibrations' mean frequency, weighted by what each adds and taken over inverse squares, is 144 cm⁻¹.", "The lowest optical vibration's kinetic energy is 78% Ti and 16% Fe, and the highest one's 97% O.", "The structure's symmetry forbids piezoelectricity.", "For comparison, the crystal was relaxed again and calculated wholly in PBEsol, with a U of 3.5 eV on Fe. Its volume there is 1.0% smaller. That gives a mean electronic permittivity of 8.03 and a static one of 84.3, with the lowest vibration at 64 cm⁻¹. That relaxation, and any run in PBEsol with phonons or Berry phases, count in this record's times, but not in its values.", "The remaining notes are on the crystal's structure and ground state.", "Another structure of this formula, one from the Materials Project in space group Cmc2_1, lies 13 meV per atom below the crystal."]}, "run_times": {"this_property": ["r²SCAN+U finite-difference Γ-point phonons with their ground state (32 atoms, 50 k-points, spin-polarised): 37 min on 16 vCPUs (AMD EPYC).", "r²SCAN+U single point with Berry-phase polarisation, 25 runs (32 atoms, 72 k-points, spin-polarised): 2.0 to 5.1 min each on 16 vCPUs (AMD EPYC), summing to 1.7 h.", "HSE06 single point (32 atoms, 12 k-points, spin-polarised): 50 s on 16 vCPUs (AMD EPYC).", "HSE06 DFPT permittivity and Born charges with their ground state (32 atoms, 12 k-points, spin-polarised): 12 min on 32 vCPUs (AMD EPYC).", "PBEsol+U single point (32 atoms, 36 k-points, spin-polarised): 29 s on 4 vCPUs (AMD EPYC).", "PBEsol+U single point (32 atoms, 120 k-points, spin-polarised): 19 s on 16 vCPUs (AMD EPYC).", "PBEsol+U relaxation (32 atoms, 36 k-points, spin-polarised, 6 steps): 18 s on 16 vCPUs (AMD EPYC).", "PBEsol+U single point with band energies, 2 runs (32 atoms, 120 k-points, spin-polarised): 29 s (bands at 46 k-points) and 37 s (bands at 89 k-points) on 16 vCPUs (AMD EPYC).", "PBEsol+U DFPT Γ-point phonons, permittivity and Born charges with their ground state (32 atoms, 50 k-points, 6×6×6 k-mesh for the field's response in a reduced basis, spin-polarised): 49 min on 32 vCPUs (AMD EPYC).", "Together these used 71 vCPU-hours."]}}